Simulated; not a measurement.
{"formula": "LaMgGe", "space_group": "P4/nmm", "property": "relaxed structure and formation energy", "method": {"name": "r²SCAN", "program": "dft", "known_error": "On alloys and other crystals with few anions or none in our tests, it missed measured formation enthalpies by 0.05 eV per atom and volumes by 1.5% on average. Its competing phases and elements may have used any of our builds. Put on one zero, their energies agreed within 0.13 meV per atom in nine of ten, but about one magnetic run in fifty ended in another state."}, "notes": ["A learned potential took the relaxation's first steps, and DFT finished it. No distortion of lower symmetry was looked for, except any that an order of spins or orbitals brings, so the crystal may be unstable against one.", "The hull is built from a list of measured and predicted phases of these elements, in the same method. Most of those were relaxed by a learned potential and then loosely by DFT, which in a few left the potential's cell as it was.", "The states at the Fermi level are averaged over about 0.1 eV.", "The formation energy is relative to double hcp La, hcp Mg and diamond Ge.", "r²SCAN can give a metal moments that are too large, or that the real one lacks, and can choose the wrong order."], "structure": {"origin_choice": 2, "cell": {"a": 4.369, "c": 7.806}, "sites": [["La", "2c", 0.25, 0.25, 0.3535], ["Mg", "2a", 0.75, 0.25, 0], ["Ge", "2c", 0.25, 0.25, 0.7749]], "relaxed_in": "r²SCAN", "before_relaxation": {"source": "a calculated one from the Alexandria database", "space_group": "P4/nmm", "origin_choice": 2, "cell": {"a": 4.386, "c": 7.773}, "sites": [["La", "2c", 0.25, 0.25, 0.3518], ["Mg", "2a", 0.75, 0.25, 0], ["Ge", "2c", 0.25, 0.25, 0.7702]]}}, "values": {"formation_energy_eV_per_atom": -0.713, "energy_above_hull_meV_per_atom": 1, "cohesive_energy_eV_per_atom": 3.89, "band_gap_eV": 0.0, "states_at_fermi_level_per_eV_per_atom": 0.3, "unenhanced_sommerfeld_coefficient_mJ_per_K2_per_mol_of_atoms": 0.7, "density_g_per_cm3": 5.26, "volume_Å3_per_atom": 24.83, "magnetic_order": "ferromagnetic", "kind_of_order_is_decided_in_this_method": true, "net_moment_μB_per_formula_unit": 0.83, "dimensions_of_bonding": 3, "is_polar": false, "nearest_neighbours_Å": {"Mg–Ge": 2.8, "La–Ge": 3.25}, "neighbours": {"La": "5 Ge (4 at 3.25 and 1 at 3.29 Å), 4 Mg at 3.52 Å and 4 La at 3.84 Å", "Mg": "4 Ge at 2.80 Å, 4 Mg at 3.09 Å and 4 La at 3.52 Å", "Ge": "4 Mg at 2.80 Å and 5 La (4 at 3.25 and 1 at 3.29 Å)"}, "lowest_mixture_of_other_formulas": [{"formula": "La2MgGe2", "space_group": "P4/mbm", "share_of_atoms": 0.714, "formation_energy_eV_per_atom": -0.854, "structure_is_by_analogy": true}, {"formula": "La2Mg17", "space_group": "P6_3/mmc", "share_of_atoms": 0.151, "formation_energy_eV_per_atom": -0.093, "structure_is_from": "the Materials Project"}, {"formula": "La4Mg7Ge6", "space_group": "C2/m", "share_of_atoms": 0.135, "formation_energy_eV_per_atom": -0.665}], "energy_above_that_mixture_meV_per_atom": 1}, "notes_on_the_results": {"notes": ["Another structure of this formula, one from Alexandria in space group Pnma, lies 12 meV per atom above the crystal.", "Its electrons could fill whole bands, but these overlap the next by at least 1.23 eV."]}, "run_times": {"relaxation_and_ground_state": ["The learned potential PET-MAD, first guess at the structure, which DFT may not use (6 atoms): 13 s on 4 vCPUs (Intel Xeon).", "r²SCAN single point, 9 runs: from 7 s (6 atoms, 64 k-points, spin-polarised) to 28 s (6 atoms, 576 k-points, spin-polarised) on 4 vCPUs (AMD EPYC), summing to 2.5 min.", "r²SCAN single point, 4 runs (spin-polarised): from 9 s (12 atoms, 150 k-points, light settings) to 21 s (24 atoms, 96 k-points, light settings) on 16 vCPUs (AMD EPYC), summing to 60 s.", "r²SCAN relaxation, 2 runs (spin-polarised): 13 s (6 atoms, 294 k-points, 5 steps) and 21 s (12 atoms, 288 k-points, 4 steps) on 16 vCPUs (AMD EPYC).", "r²SCAN single point (6 atoms, 294 k-points, spin-polarised, light settings): 62 s on 4 vCPUs (AMD EPYC).", "r²SCAN single point with band energies (6 atoms, 576 k-points, bands at 160 k-points, spin-polarised): 16 s on 16 vCPUs (AMD EPYC).", "Together these used 45 vCPU-minutes."]}}